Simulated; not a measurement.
{"formula": "MnNiPdAl", "space_group": "I-4m2", "property": "magnetocrystalline anisotropy and orbital moments", "method": {"name": "r²SCAN with spin–orbit coupling, in the projected form, by second variation, summed by tetrahedra", "program": "dft", "known_error": "On 20 ferromagnetic metals in our tests, given their measured structures and orders, it had the measured easy direction for 16 and the anisotropy constant within a factor of two for 10, but another order can reverse its sign. r²SCAN has no unique form for spins that can tilt. On 60 random magnets with small cells, in the DFT code but with smearing, older PAW data and coarser k-meshes, the spin–orbit part in its multicollinear form, which we trust less, differed from the projected form's by a median of 21%, and had the other sign for 6. In the projected form, second variation came within 10% of self-consistent runs for 56 of the 58 of those that had both."}, "notes": ["The anisotropy is for 0 K, and includes the dipolar energy. We haven't tested the orbital moments against measurements.", "The remaining notes are on the crystal's structure and ground state.", "r²SCAN can give a metal moments that are too large, or that the real one lacks, and can choose the wrong order."], "values": {"anisotropy_constant_MJ_per_m3": -0.4, "anisotropy_energy_meV_per_magnetic_atom": -0.066, "easy_plane_at_right_angles_to": "c", "direction_is_clear_of_the_k_point_error": true, "field_that_turns_it_out_of_the_plane_T": 0.97, "spin_magnetisation_T": 1.03, "orbital_moments_μB": {"spins along c": {"Mn": 0.017, "Ni": 0.042, "Pd": 0.023}, "spins along a": {"Mn": 0.014, "Ni": 0.03, "Pd": 0.015}}}, "structure": {"cell": {"a": 4.023, "c": 6.589}, "sites": [["Mn", "2a", 0, 0, 0], ["Ni", "2c", 0, 0.5, 0.25], ["Pd", "2d", 0, 0.5, 0.75], ["Al", "2b", 0, 0, 0.5]], "relaxed_in": "r²SCAN", "starting_structure": "a calculated one from the Alexandria database"}, "ground_state": {"method": "r²SCAN", "program": "dft", "energy_above_hull_meV_per_atom": 58, "magnetic_order": "ferromagnetic"}, "notes_on_the_results": {"notes": ["Spin–orbit coupling is added to the collinear state by second variation. In r²SCAN the spin moments within atomic spheres are Mn 3.86, Ni 0.63, Pd 0.25, Al −0.04 μB. The magnetic atoms are taken to be those of Mn and Ni.", "The spins lie in the plane at right angles to c. Along c they cost 0.066 meV per magnetic atom more, so K = −0.396 MJ/m³, to within about 0.027 from the k-points and how they are summed.", "In meV per magnetic atom, the energy along a less that along c is made of −0.069 from spin–orbit coupling in second variation with smearing, +0.000 from removing the smearing and +0.004 from the dipolar fields between the atoms (without a sample's shape). Half the change in each element's spin–orbit energy is Mn +0.004, Ni −0.019, Pd −0.053, Al −0.002. That splits what two elements cause together equally between them, and would add up to the first part if second order were exact.", "Orbital moments are means over a site's atoms, projected on orthogonalised (Löwdin) atomic orbitals, in second variation, and positive where parallel to the atom's spin.", "As a magnet it has no easy axis, and so no magnetic hardness.", "The dipolar part is summed over the spin density of the run without spin–orbit coupling. It leaves out each atom's field on itself, taking an atom to be all the points that lie nearest to it.", "In its projected form, r²SCAN sees the spin density only along the direction that is being tested, so a tilt of the spins away from that direction has no exchange field.", "The finest k-mesh has 19,683 points. The directions' energies are summed on it by tetrahedra, which have no smearing but converge more slowly with the k-mesh. The density, the spin and orbital moments and the elements' shares have a Gaussian smearing of 0.1 eV. The PAW data and the cutoff, of 528 eV, are the defaults of the DFT code."]}, "run_times": {"this_property": ["r²SCAN single point (4 atoms, 9×9×9 k-mesh, spin-polarised): 21 s on 4 vCPUs (Intel Xeon).", "NumPy and SciPy, dipolar sum over the spin density: 2 s on 4 vCPUs (Intel Xeon).", "r²SCAN single point with force-theorem magnetic anisotropy, continued from the converged state, 2 runs (4 atoms, 9×9×9 k-mesh, spin-polarised): 2.3 min (18×18×18 k-mesh for the non-self-consistent bands) and 5.5 min (27×27×27 k-mesh for the non-self-consistent bands) on 4 vCPUs (Intel Xeon).", "Together these used 33 vCPU-minutes."]}}